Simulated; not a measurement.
{"formula": "La6Co2Ir", "space_group": "P-31m", "property": "one free layer's structure and bands, and the energy to peel it off the crystal", "method": {"name": "r²SCAN+rVV10", "program": "dft", "known_error": "In our tests its exfoliation energies lay within the wide scatter of measurements for three crystals and 35% under the one measurement for a fourth, and of gapless layers only graphene has been compared, whose work function it put 0.3 eV too low."}, "notes": ["The layer's values leave out spin–orbit coupling.", "The layer was relaxed with about 14 Å of vacuum between its images, keeping its symmetry, and wasn't tested for distortions or unstable vibrations. Its cell is converged to about 0.3% by its stress, with any steps made between relaxations in fixed cells.", "The space group and the ground state are the bulk crystal's, as are the sizes of the errors in the later notes, though their warnings about the method hold for the layer too.", "The remaining notes are on the crystal's structure and ground state.", "r²SCAN puts the magnetic metals Cr, Fe and Co too low in energy beside many of their compounds, so one that has been made can seem unstable, most of all where that element is among its competing phases."], "caution": "Some of these results are doubtful; see the notes after them.", "structure": {"free_layer": {"layer_group_in_its_standard_setting": "p-31m", "cell": {"a": 7.164, "b": 7.164, "gamma": 120.0}, "columns": ["element", "x", "y", "height_Å"], "atoms": [["La", 0.0, 0.3436, -1.425], ["La", 0.3436, 0.0, -1.425], ["La", 0.6564, 0.6564, -1.425], ["La", 0.0, 0.6564, 1.425], ["La", 0.3436, 0.3436, 1.425], ["La", 0.6564, 0.0, 1.425], ["Co", 0.3333, 0.6667, 0.0], ["Co", 0.6667, 0.3333, 0.0], ["Ir", 0.0, 0.0, 0.0]], "relaxed_in": "r²SCAN+rVV10"}, "bulk_crystal": {"cell": {"a": 7.095, "c": 6.557}, "sites": [["La", "6k", 0.3433, 0, 0.2244], ["Co", "2c", "1/3", "2/3", 0], ["Ir", "1a", 0, 0, 0]], "relaxed_in": "r²SCAN+rVV10", "starting_structure": "a calculated one from the Alexandria database"}}, "values": {"exfoliation_energy_meV_per_Å2": 50.9, "exfoliation_energy_meV_per_atom": 246, "exfoliation_energy_from_a_better_stacking_meV_per_Å2": 56.4, "layer_band_gap_eV": 0.0, "layer_states_at_fermi_level_per_eV_per_atom": 0.79, "layer_work_function_eV": 2.69, "layer_magnetic_order": "none", "layer_thickness_between_outermost_nuclei_Å": 2.85, "layer_strain_when_freed_percent": 1.0, "layer_spacing_in_the_crystal_Å": 6.56, "shortest_contact_between_layers_Å": 4.24}, "ground_state": {"method": "r²SCAN+rVV10", "program": "dft", "energy_above_hull_meV_per_atom": 118, "magnetic_order": "ferromagnetic", "kind_of_order_is_decided_in_this_method": false}, "notes_on_the_results": {"notes": ["Those differ slightly, which adds to the error of any difference between the runs, and can by itself fail a check.", "By an estimate from runs of rigid layers, the crystal would gain 5.6 meV/Å² by sliding its layers to another stacking.", "The crystal's moments died in the free layer, and its values are without them. A run can lose moments even where they would lower its energy, so the layer may still be magnetic.", "The shortest contact between the crystal's layers is La–La, which may be partly a chemical bond, unlike those in the van der Waals crystals of our tests.", "The remaining notes are on the crystal's structure and ground state.", "The magnetic order is undecided, since no order with opposed spins was tried. DFT often gives a metal weak moments that the real one lacks, so this one's may not be real."]}, "run_times": {"this_property": ["r²SCAN+rVV10 single point, 8 runs (9 atoms, 640 k-points, spin-polarised): 45 s to 3.2 min each on 16 vCPUs (AMD EPYC), summing to 14 min.", "r²SCAN+rVV10 single point, 4 runs (9 atoms, 64 k-points, spin-polarised, cell with vacuum): 49 to 57 s each on 16 vCPUs (AMD EPYC), summing to 3.5 min.", "r²SCAN+rVV10 single point (9 atoms, 64 k-points, cell with vacuum): 39 s on 4 vCPUs (AMD EPYC).", "r²SCAN+rVV10 relaxation in a fixed cell, 3 runs (9 atoms, 64 k-points, cell with vacuum): from 49 s (3 steps) to 77 s (4 steps) on 16 vCPUs (AMD EPYC), summing to 3.1 min.", "r²SCAN+rVV10 single point with band energies (9 atoms, 64 k-points, bands at 53 k-points, cell with vacuum): 27 s on 16 vCPUs (AMD EPYC).", "Together these used 5.6 vCPU-hours."]}}